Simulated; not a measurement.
{"formula": "Sm3FeAlS7", "space_group": "P6_3", "property": "lattice thermal conductivity", "of": {"temperature_K": 300}, "method": {"name": "the phonons' Boltzmann equation with three-phonon, four-phonon and isotope scattering but none by spins, and wave-like tunnelling between branches, on forces from r²SCAN", "program": "Our DFT code, phono3py 4.13 and FourPhonon 1.3, with our own scripts for the force constants", "known_error": "In our test of r²SCAN near 300 K on 7 crystals with such strongly damped phonons, it was typically a factor of 1.4 from the measured value, and mostly too low. None of those was a metal or a magnet, or held hydrogen."}, "notes": ["The crystal is taken as perfectly ordered, and any mixing of its elements on one kind of site, as in a solid solution, would usually lower the conductivity, and greatly if their masses differ widely.", "The conductivity is a mean over directions, for the perfect lattice as it is at 0 K, whether or not that survives to this temperature.", "The force constants were fitted to the forces in 58 randomly displaced supercells, with Born charges found by perturbation theory in our DFT code with PBEsol+U, on the crystal as relaxed in that, with a U of 3.5 eV on Fe.", "The forces are those of the antiferromagnetic state that was calculated, at 0 K. Heat that the spins carry is left out, and so is their scattering of phonons. That scattering would lower the lattice's part, above all where the spins are disordered. In our test at 300 K, MnF₂, MnO and MnTe, and NiO and Fe₂O₃ with a U, came out at 0.7 to 1.4 times their measured conductivities, but Cr₂O₃ at 3.4 times.", "The strongest bonds set the cubic forces' share, which says little of a loosely held atom.", "The carriers' medians are weighted by the heat that each mode carries, and that of the free path needn't be the product of the other two. These medians follow whichever modes still carry the heat, so more scattering can raise them.", "Branches are counted from the lowest at each wavevector.", "The phonons' mesh has 225 wavevectors, and a listed mode's share of the heat is that of all its equivalent wavevectors together. The modes nearest Γ also stand for the longer waves that the mesh misses, so their shares, and those of the lowest frequencies, depend on the mesh. The four-phonon rates are sampled at random, so the lifetime and share of a mode that is scattered mostly that way can be far off.", "Tunnelling between branches is in the conductivity, and is left out of the shares of the heat and of the medians.", "The 4f levels of Sm, which scatter phonons and hold heat in a real crystal, are left out.", "An element's sites are numbered in the order in which the structure lists them.", "The heat capacity and the diffusivity too are the vibrations' alone.", "Wavevectors q are in the reciprocal axes of the conventional cell.", "Our tests of these vibrations against measurement had no crystal with a partly filled 4f shell in the core.", "The remaining notes are on the crystal's structure and ground state.", "Sm is calculated as trivalent, with its 4f electrons held in the core, so their moment and levels are left out. Its PAW file is pslibrary's, regenerated with an added f projector that was set by agreement with VASP.", "Sm's empty 4f level may really lie below the conduction band, and narrow the gap.", "r²SCAN can choose the wrong magnetic order, or give one to a crystal that really has none."], "caution": "Some of these results are doubtful; see the notes after them.", "values": {"conductivity_W_per_m_K": 0.67, "conductivity_by_axis_W_per_m_K": {"a": 0.53, "b": 0.53, "c": 0.95}, "isotopically_pure_conductivity_W_per_m_K": 0.67, "conductivity_in_100_nm_grains_W_per_m_K": 0.59, "conductivity_by_axis_within_one_100_nm_grain_W_per_m_K": {"a": 0.5, "b": 0.5, "c": 0.79}, "frequency_below_which_heat_is_carried_in_100_nm_grains_cm-1": {"50%": 40, "90%": 178}, "percent_of_heat_by_the_lowest_three_branches_in_100_nm_grains": 64, "lattice_thermal_diffusivity_mm2_per_s": 0.38, "isochoric_heat_capacity_MJ_per_m3_K": 1.76, "heat_carriers": {"median_free_path_nm": 9.7, "median_speed_km_per_s": 2.3, "median_lifetime_ps": 3.3, "percent_of_heat_capacity_that_carries_half_the_heat": 0.35}, "frequency_below_which_heat_is_carried_cm-1": {"50%": 33, "90%": 151}, "percent_of_heat_by_frequency_cm-1": {"0 to 25": 24, "25 to 50": 45, "50 to 75": 11, "75 to 100": 4, "100 to 125": 2, "125 to 150": 3, "150 to 175": 2, "175 to 200": 2, "200 to 225": 2, "over 225": 4}, "percent_of_heat_by_branch": {"1": 11, "2": 28, "3": 31, "4": 2, "5": 2, "6": 2, "7 to 72": 23}, "modes_that_carry_the_most_heat": [{"branch": 3, "at": "q = (0, 0, 1/9)", "equivalent_wavevectors": 2, "frequency_cm-1": 27, "speed_km_per_s": 4.4, "lifetime_ps": 27, "percent_of_heat": 15.3}, {"branch": 2, "at": "q = (1/5, 0, 0)", "equivalent_wavevectors": 6, "frequency_cm-1": 21, "speed_km_per_s": 2.6, "lifetime_ps": 12, "percent_of_heat": 8.8}, {"branch": 3, "at": "q = (1/5, 0, 1/9)", "equivalent_wavevectors": 12, "frequency_cm-1": 43, "speed_km_per_s": 3.7, "lifetime_ps": 3.4, "percent_of_heat": 8.5}, {"branch": 3, "at": "q = (1/5, 0, 0)", "equivalent_wavevectors": 6, "frequency_cm-1": 31, "speed_km_per_s": 3.6, "lifetime_ps": 3.3, "percent_of_heat": 4.9}, {"branch": 2, "at": "q = (0, 0, 1/9)", "equivalent_wavevectors": 2, "frequency_cm-1": 17, "speed_km_per_s": 2.8, "lifetime_ps": 20, "percent_of_heat": 4.5}, {"branch": 1, "at": "q = (0, 0, 1/9)", "equivalent_wavevectors": 2, "frequency_cm-1": 16, "speed_km_per_s": 2.7, "lifetime_ps": 19, "percent_of_heat": 4.0}, {"branch": 2, "at": "q = (1/5, 0, 1/9)", "equivalent_wavevectors": 12, "frequency_cm-1": 21, "speed_km_per_s": 2.1, "lifetime_ps": 4.6, "percent_of_heat": 3.7}, {"branch": 2, "at": "q = (1/5, 1/5, 0)", "equivalent_wavevectors": 6, "frequency_cm-1": 35, "speed_km_per_s": 2.4, "lifetime_ps": 4.5, "percent_of_heat": 2.1}], "heat_capacity_weighted_anharmonic_linewidth_percent_of_frequency": 7.2, "cubic_forces_at_classical_thermal_displacements_percent_of_harmonic": 19, "four_phonon_percent_of_heat_carrying_phonons_scattering": 18, "tunnelling_percent_of_conductivity": 44}, "structure": {"cell": {"a": 9.79, "c": 6.169}, "sites": [["Sm", "6c", 0.1528, 0.377, 0], ["Fe", "2a", 0, 0, 0.3202], ["Al", "2b", "1/3", "2/3", 0.4231], ["S", "2b", "1/3", "2/3", 0.784], ["S", "6c", 0.0935, 0.5714, 0.2738], ["S", "6c", 0.0985, 0.2347, 0.5797]], "relaxed_in": "r²SCAN", "starting_structure": "a calculated one from the Materials Project"}, "ground_state": {"method": "r²SCAN", "program": "our DFT code", "energy_above_hull_meV_per_atom": 3, "magnetic_order_without_4f_moments": "antiferromagnetic"}, "notes_on_the_results": {"notes": ["The conductivity would be 15% higher without four-phonon scattering, and unchanged in the relaxation-time approximation.", "Our own correction for the longest sound waves, which phono3py's mesh samples poorly, gives 10% of the conductivity.", "The grains' walls are taken to scatter every phonon. The conductivity in grains includes 0.29 W/(m K) of tunnelling, which was calculated again with the walls' scattering added to the modes' widths. The values by axis within one grain include tunnelling.", "Tunnelling isn't calculated again for the mean values without four-phonon scattering and with one isotope of each element, but is held at 0.29 W/(m K).", "By the fitted force constants, the lowest optical mode at Γ is 49 cm⁻¹, moving the atoms mostly perpendicular to c, with 87% of its kinetic energy on Sm and 12% on S; and the lowest mode of the waves that double the cell, at M, is 23 cm⁻¹, moving the atoms mostly perpendicular to c, with 74% of its kinetic energy on Sm and 20% on S (10% on S2). Under 40 cm⁻¹ the fit can be off by tens of cm⁻¹, and can hide a weak instability. A mode can be low because its atoms are heavy, so these shares needn't show which atom is held most loosely. But a separate calculation by frozen waves gave 37 cm⁻¹ for the lowest mode of the waves that double the cell. So at least one of the two calculations is off there, and the conductivity may be too.", "At 300 K its phonons are strongly damped. Heat then also shifts their frequencies, which is left out, and can change the value by a third or more.", "A separate calculation of its harmonic spectrum, by frozen waves, found no imaginary mode at its own wavevectors.", "The remaining notes are on the crystal's structure and ground state.", "A distortion to a lower symmetry strains the crystal by up to 0.5% and shifts atoms by up to 0.04 Å, which is averaged out in the structure that is given.", "Without a U, the gap in r²SCAN of a compound with moments on an open d shell can be several times too narrow."]}, "run_times": {"this_property": ["Drawing of randomly displaced supercells: 2 s on 4 vCPUs (AMD EPYC).", "Our DFT code, r²SCAN single point, 53 runs (spin-polarised): from 2.1 min (72 atoms, 4 k-points) to 23 min (120 atoms, 2 k-points) on 4 vCPUs, summing to 6.9 h.", "Our DFT code, r²SCAN single point, 6 runs (120 atoms, spin-polarised): from 66 s (3 k-points) to 9.5 min (12 k-points) on 16 vCPUs (AMD EPYC), summing to 23 min.", "Our DFT code, r²SCAN single point, 3 runs (spin-polarised): from 7 s to 8 s (both of those: 120 atoms, 3 k-points) on one H100 GPU, summing to 23 s.", "Our DFT code, PBEsol+U single point, 4 runs (24 atoms, spin-polarised): from 19 s (12 k-points, light settings) to 81 s (24 k-points) on 4 vCPUs, summing to 2.7 min.", "Our DFT code, PBEsol+U search for the lowest filling of the orbitals, 2 runs (24 atoms, 9 k-points, spin-polarised, light settings): 31 to 54 s each on 4 vCPUs (Intel Xeon).", "Our DFT code, PBEsol+U relaxation, 2 runs (24 atoms, spin-polarised): 24 s (80 k-points, 2 steps) and 51 s (24 k-points, 13 steps) on one H100 GPU.", "Our DFT code, PBEsol+U single point with band energies (24 atoms, 80 k-points, bands at 107 k-points, spin-polarised): 2.4 min on 16 vCPUs (AMD EPYC).", "Our DFT code, PBEsol+U single point with band energies, 2 runs (24 atoms, 80 k-points, spin-polarised): 10 min (bands at 96 k-points) and 15 min (bands at 60 k-points) on 4 vCPUs (Intel Xeon).", "Our DFT code, PBEsol+U DFPT permittivity and Born charges with their ground state (24 atoms, 36 k-points, 288-point k-mesh for the field's response in a reduced basis, spin-polarised): 6.5 min on one H100 GPU.", "phono3py and FourPhonon, phonon Boltzmann transport with three-phonon scattering and randomly sampled four-phonon processes, after a fit of force constants to given forces (24 atoms, 225 three-phonon q-points): 3.2 min on 16 vCPUs (AMD EPYC).", "Together these used 37 vCPU-hours and 8.2 min of an H100."]}}